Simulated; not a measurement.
{"formula": "YCuS2", "space_group": "Pnma", "property": "lattice thermal conductivity", "of": {"temperature_K": 600}, "method": {"name": "the phonons' Boltzmann equation with three-phonon, four-phonon and isotope scattering, and wave-like tunnelling between branches, on forces from r²SCAN", "program": "The DFT code, phono3py 4.13 and FourPhonon 1.3, with our own scripts for the force constants", "known_error": "In our tests near 300 K, some in PBEsol, crystals that were too anharmonic for this method or had imaginary modes came out at 0.3 to 4 times the measured value."}, "notes": ["An element's sites are numbered in the order in which the structure lists them.", "Wavevectors q are in the reciprocal axes of the conventional cell.", "The remaining notes are on the crystal's structure and ground state.", "r²SCAN puts Cu's and Ag's filled d levels too high, so such a compound's gap is typically 0.6 to 1.1 eV too narrow, and can close."], "caution": "Some of these results are doubtful; see the notes after them.", "structure": {"cell": {"a": 13.454, "b": 3.946, "c": 6.245}, "sites": [["Y", "4c", 0.1345, 0.25, 0.0023], ["Cu", "4c", 0.4565, 0.25, 0.1218], ["S", "4c", 0.2979, 0.25, 0.2562], ["S", "4c", 0.4612, 0.25, 0.7461]], "relaxed_in": "r²SCAN", "starting_structure": "a measured one from the Crystallography Open Database"}, "values": {"conductivity_W_per_m_K": null}, "ground_state": {"method": "r²SCAN", "program": "dft", "energy_above_hull_meV_per_atom": 0, "magnetic_order": "none"}, "notes_on_the_results": {"notes": ["The conductivity isn't settled, since in displacements as large as thermal motion's at 600 K the cubic forces are 31.2% of the harmonic ones, and we trust force constants of the lattice at rest only up to 30%. The fitted force constants give no imaginary phonon.", "Its phonons' widths are on average 15.3% of their frequencies, counting none as over 100%, where we trust this perturbation theory only up to 8%. Without four-phonon scattering, whose calculated rates are unsure once they are so high, the mean width would be 7.9%. The solution itself came to 0.91 W/(m K), as a mean over directions. That and the figures below may be far off, and count as no values. In our tests, crystals that were too anharmonic mostly came out at 0.4 to 0.9 times their measured conductivities, but CuI at 4 times. The force constants were fitted to the forces in 86 randomly displaced supercells, with Born charges found by perturbation theory with r²SCAN.", "By direction, the solution came to 0.92 W/(m K) along a, 1.01 along b and 0.80 along c.", "The heat capacity is 1.96 MJ/(m³ K). In displacements as large as classical thermal motion's, the cubic forces are 31% of the harmonic ones. The strongest bonds set that figure, which says little of a loosely held atom. Over all the modes, most of which carry little heat, the phonons' widths are on average 15.3% of their frequencies, and would be 7.9% without four-phonon scattering. Four-phonon collisions make 30% of the scattering of those that carry the heat.", "Half of the heat is carried by phonons below 38 cm⁻¹, and nine tenths below 126, in a spectrum that reaches 374. Half is carried by free paths of over 12 nm, in modes that hold 0.38% of the heat capacity. Half is carried by phonons that are faster than 2.4 km/s, and half by those that live longer than 5.0 ps. These medians follow whichever modes still carry the heat, so more scattering can raise them.", "By frequency, in steps of 25 cm⁻¹ from zero, the shares of the heat are 30, 38, 12, 2, 8, 2, 2, 1, 0 and 1%, with 5% above 250. By branch, counted from the lowest at each wavevector, the first 6 carry 22, 29, 16, 9, 3 and 1%, and the other 42 together 21%.", "These are the 8 modes with the largest shares of the heat on this mesh of 585 wavevectors, each with its number of equivalent wavevectors, its frequency, speed and lifetime, and their joint share: branch 2 at q = (0, 1/13, 0), ×2, 16 cm⁻¹, 2.5 km/s, 50 ps, 4.4%; branch 3 at q = (1/5, 0, 0), ×2, 25 cm⁻¹, 4.9 km/s, 18 ps, 4.4%; branch 4 at q = (1/5, 0, 1/9), ×4, 42 cm⁻¹, 5.1 km/s, 7.2 ps, 3.9%; branch 3 at q = (0, 0, 1/9), ×2, 33 cm⁻¹, 5.4 km/s, 10 ps, 3.8%; branch 1 at q = (1/5, 0, 0), ×2, 11 cm⁻¹, 2.2 km/s, 72 ps, 3.5%; branch 2 at q = (1/5, 0, 1/9), ×4, 20 cm⁻¹, 2.5 km/s, 26 ps, 3.5%; branch 2 at q = (1/5, 1/13, 0), ×4, 23 cm⁻¹, 2.8 km/s, 18 ps, 3.2%; branch 2 at q = (1/5, 0, 0), ×2, 16 cm⁻¹, 3.1 km/s, 26 ps, 2.5%. The modes nearest Γ also stand for the longer waves that the mesh misses, so their shares, and those of the lowest frequencies, depend on the mesh. The four-phonon rates are sampled at random, so the lifetime and share of a mode that is scattered mostly that way can be far off.", "It would be 47% higher without four-phonon scattering, the same with one isotope of each element, and the same by relaxation times, which treat every collision as resisting the flow. Tunnelling between modes gives 30% of it, or 0.28 W/(m K), which is left out of the shares of the heat above. Our own correction for the longest sound waves, which phono3py's mesh samples poorly, gives 11% of the conductivity. In grains of 100 nm, whose walls scatter every phonon, it is 0.77 W/(m K), or 85% as much. Of the heat in those grains, tunnelling aside, half is carried below 43 cm⁻¹ and nine tenths below 163, and the lowest three branches carry 60%. With the bulk crystal's tunnelling, the conductivity within such a grain is 0.74 W/(m K) along a, 0.90 along b and 0.69 along c. Tunnelling isn't calculated again for the mean values without four-phonon scattering, with one isotope of each element and in grains, but is held at 0.28 W/(m K).", "By the fitted force constants, the lowest optical mode at Γ is 38 cm⁻¹, moving the atoms mostly along b, with 46% of its kinetic energy on Cu, 32% on Y and 22% on S (12% on S2); and the lowest mode of the waves that double the cell, at q = (1/2, 0, 0), is 26 cm⁻¹, moving the atoms mostly along b, with 38% of its kinetic energy on Y, 35% on Cu and 26% on S (14% on S2 and 13% on S1). Under 40 cm⁻¹ the fit can be off by tens of cm⁻¹, and can hide a weak instability.", "At 600 K its phonons are strongly damped. Heat then also shifts their frequencies, which is left out, and can change the value by a third or more.", "A separate calculation of its harmonic spectrum, by frozen waves, found no imaginary mode at its own wavevectors."]}, "run_times": {"this_property": ["Drawing of randomly displaced supercells: 1 s on 4 vCPUs (AMD EPYC).", "r²SCAN single point, 90 runs: from 12 s (48 atoms, 10 k-points) to 62 s (80 atoms, 16 k-points) on 16 vCPUs (AMD EPYC), summing to 37 min.", "r²SCAN DFPT permittivity and Born charges with their ground state (16 atoms, 48 k-points, further k-points of its own for the field's response): 52 s on 16 vCPUs (AMD EPYC).", "phono3py and FourPhonon, phonon Boltzmann transport with three-phonon scattering and randomly sampled four-phonon processes, after a fit of force constants to given forces (16 atoms, 585 three-phonon q-points): 3.5 min on 16 vCPUs (AMD EPYC).", "Together these used 11 vCPU-hours."]}}